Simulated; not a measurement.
{"material": "5 layers of MoS₂, stacked as AbA BcB AbA BcB CaC", "series": ["5 layers of MoS₂: the stacking changes"], "method": "Plane-wave PAW DFT in VASP, with static nuclei and a dipole correction, for a free-standing stack. It's relaxed in r²SCAN+rVV10 at 380 eV and 12×12 k-points, and again in each of rev-vdW-DF2, optB86b-vdW and LDA, on that method's own lattice. The lattice is the lone layer's. HSE06-D3(BJ) gives single points on the r²SCAN+rVV10 structures, at 350 eV and 6×6 k-points. Levels are generalised Kohn–Sham ones, on the mesh and the lines of symmetry, or for HSE06 on its mesh and at the main method's edges and valleys. Spin–orbit coupling is left out unless it's named, and starts with spin were tried in r²SCAN+rVV10. Each layer's type of structure is assumed, and it may never have been made in that form. The stacking is chosen, and keeps its threefold symmetry. It needn't be the lowest. The FFT grids are set by hand, so that compared runs share them, and VASP warns wherever one is under its accurate size.", "definitions": "A stacking's letters are its planes' sites from the bottom, with capitals for the anions and a space between layers. Two layers are parallel if the sites run the same way from the first plane of each to its second. The binding energy is against the layers alone on the same lattice, per area of one interface, and a spacing is between the facing planes of atoms. The potential's step is the electrostatic potential in the vacuum above less that below, and so is positive where the dipole points up. An electron's vacuum level is that much higher below than above. The polarisation is the dipole per area, which is ε₀ times the step. The moved electrons are those that cross the middle of a gap as the layers are put together.", "known_errors": ["Against measurements, r²SCAN+rVV10's mean absolute error, as a share of their mean, is 16% for the steps of BN's and four dichalcogenides' parallel stacks of 2 to 6 layers (chiefly Wang et al., arXiv:2108.07659, and Cao et al., arXiv:2407.20303; 14 values, mostly too low; 18% in changes between like cases, with 13 of 16 the right way; mark met); 0.3% for hexagonal layers' lattice constants, against their bulk crystals' (11 values, mostly too high; 2.2% in changes between like cases, with 53 of 53 the right way; mark met); 1.6% for the distances between layers' middles, against their bulk crystals' (13 values, mostly too high; 3.4% in changes between like cases, with 67 of 67 the right way; mark met). The marks are our own, and were set beforehand.", "r²SCAN+rVV10's steps are 10% off measured ones in bilayers and 20% in thicker stacks, for BN and dichalcogenides. It puts MoS₂'s above those of WS₂, MoSe₂ and WSe₂, where the one study of all four puts it lowest.", "The LDA has no long-range dispersion. Its binding energies in an early sample of bilayers differ from r²SCAN+rVV10's by 34% (144 cases, mostly below, and 50% at worst).", "Band edges and gaps weren't checked against measurements. These methods' gaps, HSE06's included, are usually under a free layer's quasiparticle gap."], "layers": [{"layer": "MoS₂", "structure": "trigonal prismatic (H)", "r²SCAN+rVV10": {"own_lattice_constant_A": 3.171, "strain_percent": 0.0, "size_of_its_own_step_V": 0.0}}], "each_layer_against_the_one_below": ["parallel", "parallel", "parallel", "parallel"], "lattice_constant_A": {"r²SCAN+rVV10": 3.171, "rev-vdW-DF2": 3.163, "optB86b-vdW": 3.161, "LDA": 3.12}, "binding_energy_meV_per_A2": {"r²SCAN+rVV10": 22.13, "LDA": 12.59}, "spacings_from_the_bottom_A": {"r²SCAN+rVV10": [3.101, 3.094, 3.093, 3.102], "rev-vdW-DF2": [3.019, 3.019, 3.019, 3.019], "optB86b-vdW": [3.034, 3.034, 3.033, 3.034], "LDA": [2.889, 2.9, 2.9, 2.89]}, "potential's_step_mV": {"r²SCAN+rVV10": -110.8, "rev-vdW-DF2": -126.0, "optB86b-vdW": -119.3, "LDA": -168.1, "HSE06-D3(BJ)": -101.3}, "methods_agree_on_its_sign": "yes", "polarisation_pC_per_m": {"r²SCAN+rVV10": -0.981, "rev-vdW-DF2": -1.116, "optB86b-vdW": -1.056, "LDA": -1.488, "HSE06-D3(BJ)": -0.897}, "rise_of_the_mean_potential_at_the_atoms_from_each_layer_to_the_next_mV": {"r²SCAN+rVV10": [-45.8, 54.6, -55.8, -62.5], "rev-vdW-DF2": [-51.2, 60.2, -62.0, -71.2], "rev-vdW-DF2 with spin–orbit coupling": [-51.1, 60.1, -61.9, -71.1], "optB86b-vdW": [-48.9, 57.0, -58.6, -66.9], "LDA": [-66.5, 78.3, -80.8, -96.4], "HSE06": [-42.3, 50.0, -51.0, -57.0]}, "electrons_moved_up_across_each_gap_1e12_per_cm2": {"r²SCAN+rVV10": [1.69, -1.81, 1.79, 1.78]}, "gap_eV": {"r²SCAN+rVV10": 1.088, "rev-vdW-DF2": 0.946, "rev-vdW-DF2 with spin–orbit coupling": 0.916, "optB86b-vdW": 0.976, "LDA": 0.806, "HSE06": 1.498}, "valence_and_conduction_edges_against_the_vacuum_above_eV": {"r²SCAN+rVV10": [-5.587, -4.499], "rev-vdW-DF2": [-5.606, -4.66], "rev-vdW-DF2 with spin–orbit coupling": [-5.603, -4.686], "optB86b-vdW": [-5.573, -4.597], "LDA": [-5.519, -4.714], "HSE06": [-5.819, -4.32]}, "their_places": {"r²SCAN+rVV10": ["Γ, with 4%, 22%, 32%, 32% and 10% on the layers from the bottom", "K, with 0%, 0%, 100%, 0% and 0% on the layers from the bottom"], "rev-vdW-DF2 with spin–orbit coupling": ["Γ, with 4%, 20%, 31%, 33% and 11% on the layers from the bottom", "0.56 of the way from Γ to K, with 11%, 24%, 40%, 20% and 4% on the layers from the bottom"], "HSE06": ["Γ, with 4%, 22%, 33%, 31% and 9% on the layers from the bottom", "K, with 0%, 0%, 100%, 0% and 0% on the layers from the bottom"]}, "r²SCAN+rVV10_structure": {"cell_A": [[2.7463, -1.5856, 0.0], [2.7463, 1.5856, 0.0], [0.0, 0.0, 43.0]], "fractional_positions": {"S": "0.0000 0.0000 0.1747; 0.0000 0.0000 0.2472; 0.3333 0.3333 0.3193; 0.3333 0.3333 0.3918; 0.0000 0.0000 0.4638; 0.0000 0.0000 0.5362; 0.3333 0.3333 0.6082; 0.3333 0.3333 0.6807; 0.6667 0.6667 0.7528; 0.6667 0.6667 0.8253", "Mo": "0.3333 0.3333 0.2110; 0.6667 0.6667 0.3556; 0.3333 0.3333 0.5000; 0.6667 0.6667 0.6444; 0.0000 0.0000 0.7890"}}, "run_times": ["r²SCAN+rVV10 relaxation in VASP, 3 runs (3 atoms): 91 to 119 s each on 8 vCPUs (AMD EPYC).", "r²SCAN+rVV10 relaxation in VASP (15 atoms): 732 s on 16 vCPUs (AMD EPYC).", "r²SCAN+rVV10 single point and bands in VASP (15 atoms): 324 s on 32 vCPUs (AMD EPYC).", "rev-vdW-DF2 relaxation in VASP, 3 runs (3 to 15 atoms): 71 to 437 s each on 8 vCPUs (AMD EPYC).", "rev-vdW-DF2 single point and bands in VASP (15 atoms): 326 s on 16 vCPUs (AMD EPYC).", "rev-vdW-DF2 single point and bands with spin–orbit coupling in VASP (15 atoms): 1,030 s on 32 vCPUs (Intel Xeon).", "optB86b-vdW relaxation in VASP, 3 runs (3 to 15 atoms): 59 to 432 s each on 8 vCPUs (AMD EPYC).", "optB86b-vdW single point and bands in VASP (15 atoms): 274 s on 16 vCPUs (AMD EPYC).", "LDA relaxation in VASP, 3 runs (3 to 15 atoms): 29 to 1,144 s each on 8 vCPUs (AMD EPYC).", "LDA single point and bands in VASP (15 atoms): 354 s on 16 vCPUs (AMD EPYC).", "r²SCAN+rVV10 single points with spin in VASP (15 atoms): 1,404 s on 16 vCPUs (AMD EPYC).", "r²SCAN+rVV10 single points of the layers, together and alone, in VASP (15 atoms): 617 s on 16 vCPUs (Intel Xeon).", "HSE06-D3(BJ) single point in VASP (15 atoms): 1,036 s on 32 vCPUs (Intel Xeon)."]}